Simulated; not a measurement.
{"formula": "PaNpO6", "space_group": "I4/mmm", "property": "orbital make-up of the electronic states", "method": {"name": "r²SCAN, with Löwdin's projections of the states", "program": "our DFT code", "known_error": "In our tests on 61 crystals, our DFT code and VASP agreed within 0.05 eV on a centre and 1 point on a share nine times in ten, but another choice of orbitals often changes a share by 10 to 60% of itself, and typically moves a centre by 0.1 eV, or by 0.3 for an early metal's d and 0.7 for a metal's p."}, "notes": ["Our DFT code projects the states on free atoms' orbitals, made orthogonal by Löwdin's method, and our own script averages over energy, so counts and shares are approximate.", "A shell's centre is the mean energy of the middle 80% of its filled states, over all its element's atoms, and its marks are the means around their 10% and 90% points. Its count includes its share of the bonds, so a formally empty shell has one too.", "What a shell has below the lowest energy that is counted, as in the 2s bands of N, O and F, is left out, so its count can be short.", "Energies are from the valence-band top, and states are counted down to −12 eV. A shell may have gaps between its marks, so its centre is a mean and needn't be a level. Weight in a distant band can pull a mark far out, and the centre too.", "In reality the 5f states of Pa and Np are much changed by spin–orbit coupling and by correlation, which are left out, so their figures are only a rough guide.", "The shares of the highest filled and the lowest empty state are means over any states that are degenerate with them. Those within 0.3 eV can differ, since a flatter band nearby can outweigh that state.", "The rest of the states lies in shells that aren't named, such as most elements' outer s, or in no orbital, as between the atoms. Most metals' empty p shells aren't projected on, so their neighbours' counts and shares take in part of that weight.", "The d shells of Pa and Np are wide enough to take in part of the neighbours' states, so their weight in the filled states can be too high.", "The remaining notes are on the crystal's structure and ground state.", "Few compounds of Pa have been made, so a missing competing phase is likelier than usual.", "The ground state's two gaps alone don't show whether spin–orbit coupling has inverted the bands.", "Where empty 5f levels set the gap, that in r²SCAN can be far narrower than a hybrid functional's, and we haven't tested it against measurement.", "With spin–orbit coupling a gap in r²SCAN is usually too narrow, unless the bands are inverted, so it needn't be nearer the real one than the gap without."], "values": {"filled_shells": {"Pa 6d": {"electrons_per_atom": 1.5, "centre_eV": -3.05, "lower_mark_eV": -4.5, "upper_mark_eV": -1.2}, "Pa 5f": {"electrons_per_atom": 1.5, "centre_eV": -1.78, "lower_mark_eV": -3.3, "upper_mark_eV": -0.7}, "Np 6d": {"electrons_per_atom": 1.6, "centre_eV": -3.52, "lower_mark_eV": -4.4, "upper_mark_eV": -2.4}, "Np 5f": {"electrons_per_atom": 3.5, "centre_eV": -2.44, "lower_mark_eV": -3.5, "upper_mark_eV": -0.9}, "O 2p": {"electrons_per_atom": 4.4, "centre_eV": -2.39, "lower_mark_eV": -4.0, "upper_mark_eV": -0.9}}, "shares_within_0.3_eV_of_the_valence_band_top_percent": {"O 2p": 68, "Pa 5f": 16, "Np 5f": 2, "Np 6d": 1, "Pa 6d": 1, "the rest": 12}, "shares_within_0.3_eV_of_the_conduction_band_bottom_percent": {"Np 5f": 100}, "shares_of_the_highest_filled_state_percent": {"O 2p": 70, "Pa 5f": 16, "Np 5f": 2, "the rest": 13}, "shares_of_the_lowest_empty_state_percent": {"Np 5f": 100}}, "structure": {"cell": {"a": 5.95, "c": 8.374}, "sites": [["Pa", "2a", 0, 0, 0], ["Np", "2b", 0, 0, 0.5], ["O", "4e", 0, 0, 0.2358], ["O", "8h", 0.2721, 0.2721, 0]], "relaxed_in": "r²SCAN", "starting_structure": "a calculated one from the Alexandria database"}, "ground_state": {"method": "r²SCAN", "program": "our DFT code", "energy_above_hull_meV_per_atom": 91, "magnetic_order": "none"}, "run_times": {"this_property": ["Our DFT code, r²SCAN single point with density of states (8 atoms, 6×6×6 k-mesh, 13×13×13 k-mesh for the density of states): 14 s on 16 vCPUs (Intel Xeon)."]}}